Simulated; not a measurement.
{"formula": "AgZrF6", "space_group": "P-1", "property": "band gap and magnetic moments under pressure", "method": {"name": "r²SCAN, from cells of slightly less and more volume with the shape and atoms relaxed, at 0 K", "program": "dft", "known_error": "In our tests of r²SCAN on nine mostly stiff crystals without moments, the gap's dE/d ln V was on average 1.0 eV from the measured one and its dE/dP 7 meV per GPa, though a soft crystal's error per GPa can be many times that, and those tests say nothing of a magnet's slopes."}, "notes": ["The remaining notes are on the crystal's structure and ground state.", "r²SCAN can choose the wrong magnetic order, or give one to a crystal that really has none."], "caution": "Some of these results are doubtful; see the notes after them.", "values": {"gap_slope_with_pressure_meV_per_GPa": 35.2, "gap_slope_with_log_volume_eV": -0.35, "least_direct_gap_slope_with_log_volume_eV": -0.36, "log_moment_slope_with_log_volume": -0.05, "hydrostatic_bulk_modulus_GPa": 9.8}, "structure": {"cell": {"a": 5.294, "b": 5.248, "c": 5.757, "alpha": 64.97, "beta": 88.95, "gamma": 61.38}, "sites": [["Ag", "1a", 0, 0, 0], ["Zr", "1f", 0.5, 0, 0.5], ["F", "2i", 0.139, 0.1198, 0.2611], ["F", "2i", 0.2415, 0.1522, 0.7366], ["F", "2i", 0.4237, 0.4489, 0.2774]], "relaxed_in": "r²SCAN", "starting_structure": "a calculated one from the Alexandria database"}, "ground_state": {"method": "r²SCAN", "program": "dft", "energy_above_hull_meV_per_atom": 70, "band_gap_eV": 1.02, "magnetic_order": "antiferromagnetic"}, "notes_on_the_results": {"notes": ["With 2% less and more volume (steps of 0.02 in ln V), and the shape and atoms relaxed, in the same magnetic order, the pressure changes by +0.23 and −0.16 GPa, which is a bulk modulus of 9.8 GPa. Each 1% of volume changes a by 0.42%, b by 0.73% and c by 0.07%, and the angles too.", "The r²SCAN gap changes by +7 meV when squeezed and by −6 meV when stretched, so dE/d ln V is −0.35 eV and dE/dP is 35.2 meV per GPa.", "The least direct gap changes by +8 meV when squeezed and by −6 meV when stretched, so its dE/d ln V is −0.36 eV and its dE/dP is 36.9 meV per GPa.", "The integral of the spin density's size, which is 0.13 μB per atom, changes by +0.08% when squeezed and by −0.11% when stretched, so d ln m/d ln V is −0.05.", "A slope of under 1 eV in the volume is within the method's error, so even its sign is unsure.", "The remaining notes are on the crystal's structure and ground state.", "Learned potentials relaxed some other structures of this formula and put them higher, and DFT didn't calculate them, so one may still be lower.", "Without a U, the gap in r²SCAN of a compound with moments on an open d shell can be several times too narrow."]}, "run_times": {"this_property": ["r²SCAN relaxation in a fixed cell, 11 runs (16 atoms, 168 k-points, spin-polarised): from 40 s (4 steps) to 67 s (6 steps) on 16 vCPUs (AMD EPYC), summing to 9.9 min.", "r²SCAN single point with band energies, 3 runs (16 atoms, 168 k-points, spin-polarised): from 23 s (bands at 65 k-points) to 26 s (bands at 95 k-points) on 16 vCPUs (AMD EPYC), summing to 74 s.", "Together these used 3.0 vCPU-hours."]}}